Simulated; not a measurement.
{"formula": "CsSmGeSe4", "space_group": "P2_12_12_1", "property": "orbital make-up of the electronic states", "method": {"name": "r²SCAN+rVV10, with Löwdin's projections of the states", "program": "our DFT code", "known_error": "In our tests on 61 crystals, our DFT code and VASP agreed within 0.05 eV on a centre and 1 point on a share nine times in ten, but another choice of orbitals often changes a share by 10 to 60% of itself, and typically moves a centre by 0.1 eV, or by 0.3 for an early metal's d and 0.7 for a metal's p."}, "notes": ["Our DFT code projects the states on free atoms' orbitals, made orthogonal by Löwdin's method, and our own script averages over energy, so counts and shares are approximate.", "A shell's centre is the mean energy of the middle 80% of its filled states, over all its element's atoms, and its marks are the means around their 10% and 90% points. Its count includes its share of the bonds, so a formally empty shell has one too.", "Energies are from the valence-band top, and states are counted down to −17 eV. A shell may have gaps between its marks, so its centre is a mean and needn't be a level. Weight in a distant band can pull a mark far out, and the centre too.", "The shares of the highest filled and the lowest empty state are means over any states that are degenerate with them. Those within 0.3 eV can differ, since a flatter band nearby can outweigh that state.", "The rest of the states lies in shells that aren't named, such as most elements' outer s, or in no orbital, as between the atoms. Most metals' empty p shells aren't projected on, so their neighbours' counts and shares take in part of that weight.", "The empty d shell of Cs isn't projected on, so the other atoms' shares take in part of that weight.", "The d shell of Sm is wide enough to take in part of the neighbours' states, so its weight in the filled states can be too high.", "These states are calculated without spin–orbit coupling, which would split Cs 5p and Se 4p.", "The remaining notes are on the crystal's structure and ground state.", "Sm is calculated as trivalent, with its 4f electrons held in the core, so their moment and levels are left out. Its PAW file is pslibrary's, regenerated with an added f projector that was set by agreement with VASP.", "Sm's empty 4f level may really lie below the conduction band, and narrow the gap.", "The gap in r²SCAN+rVV10 is usually too narrow, unless a real 4f level lies inside it."], "structure": {"cell": {"a": 6.713, "b": 7.075, "c": 18.255}, "sites": [["Cs", "4a", -0.0012, 0.0085, 0.0304], ["Sm", "4a", 0.2066, 0.5165, 0.7265], ["Ge", "4a", 0.2113, 0.0186, 0.336], ["Se", "4a", 0.0541, 0.7385, 0.8568], ["Se", "4a", 0.0636, 0.5154, 0.0867], ["Se", "4a", 0.0953, 0.2574, 0.8498], ["Se", "4a", 0.1037, 0.0812, 0.2161]], "relaxed_in": "r²SCAN+rVV10", "starting_structure": "a measured one from the Crystallography Open Database"}, "values": {"filled_shells": {"Cs 5p": {"electrons_per_atom": 6.0, "centre_eV": -7.89, "lower_mark_eV": -8.0, "upper_mark_eV": -7.6}, "Sm 5d": {"electrons_per_atom": 1.8, "centre_eV": null, "lower_mark_eV": null, "upper_mark_eV": -0.7}, "Ge 4s": {"electrons_per_atom": 1.2, "centre_eV": -9.36, "lower_mark_eV": -13.6, "upper_mark_eV": -6.8}, "Ge 4p": {"electrons_per_atom": 2.3, "centre_eV": null, "lower_mark_eV": null, "upper_mark_eV": -2.4}, "Se 4p": {"electrons_per_atom": 4.6, "centre_eV": -1.76, "lower_mark_eV": -4.3, "upper_mark_eV": -0.5}}, "shares_within_0.3_eV_of_the_valence_band_top_percent": {"Se 4p": 94, "Sm 5d": 3, "the rest": 3}, "shares_within_0.3_eV_of_the_conduction_band_bottom_percent": {"Se 4p": 33, "Sm 5d": 33, "Ge 4s": 25, "Ge 4p": 1, "the rest": 8}, "shares_of_the_highest_filled_state_percent": {"Se 4p": 92, "Sm 5d": 5, "the rest": 2}, "shares_of_the_lowest_empty_state_percent": {"Sm 5d": 34, "Se 4p": 33, "Ge 4s": 23, "Ge 4p": 2, "the rest": 8}}, "ground_state": {"method": "r²SCAN+rVV10", "program": "our DFT code", "energy_above_hull_meV_per_atom": 0, "magnetic_order_without_4f_moments": "none"}, "notes_on_the_results": {"notes": ["Part of Sm 5d lies far down, among the s bands, which pull its lower mark down to −10.7 eV, and can pull its centre too, which comes out at −2.70 eV, so neither is given as a value.", "Part of Ge 4p lies far down, among the s bands, which pull its lower mark down to −12.2 eV, and can pull its centre too, which comes out at −5.44 eV, so neither is given as a value.", "The highest energy at which Cs 5p holds most of the states is −7.75 eV, and the next band begins 0.40 eV above that."]}, "run_times": {"this_property": ["Our DFT code, r²SCAN+rVV10 single point with density of states (28 atoms, 48 k-points, 216-point k-mesh for the density of states): 5.1 min on 16 vCPUs (AMD EPYC)."]}}